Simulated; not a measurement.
{"formula": "MnCrO3", "space_group": "P-1", "property": "effective masses", "method": {"name": "r²SCAN+U without spin–orbit coupling or phonons, as the bare bands' conductivity masses, averaged over each edge's carriers at 300 K", "program": "The DFT code and BoltzTraP2 26.3.1"}, "notes": ["A carrier's mass is the harmonic mean over directions.", "The distance to the next band is the least at one k-point, among the states within 0.1 eV of the edge.", "The moments are held in their order, which a real crystal may have lost at 300 K. Another order, even of nearly the same energy, can halve or double a heavy mass.", "These masses can depend strongly on the U, and with the same U two codes differed by a quarter in one of our tests. Real carriers in such a crystal may hop as small polarons, which are left out.", "Coordinates of k are in the reciprocal axes of the conventional cell.", "The remaining notes are on the crystal's structure and ground state.", "In our tests on oxides, the gap in r²SCAN with a U missed measured ones by 0.5 eV on average, and was about as often too wide as too narrow.", "r²SCAN+U can choose the wrong magnetic order, or give one to a crystal that really has none.", "With a U, an order of the d orbitals can distort a crystal far more than it really does."], "caution": "Some of these results are doubtful; see the notes after them.", "values": {"electron_mass_mₑ": 4.3, "electron_masses_by_direction_mₑ": {"at 13° from c": 2.6, "at 15° from [110]": 4.4, "at 15° from [1−10]": 12}, "electron_density_of_states_mass_mₑ": 8.2, "effective_density_of_conduction_states_at_300_K_per_cm3": 5.9e+20, "conduction_bottom_at": "zone-boundary point k = (0.5, 0, −0.5)", "distance_to_the_next_conduction_band_of_its_spin_eV": 1.48, "hole_mass_mₑ": 3.9, "hole_masses_by_direction_mₑ": {"at 6° from [1−11]": 1.8, "at 4° from [11−1]": 5.0, "at 16° from [1−1−1]": 38}, "hole_density_of_states_mass_mₑ": 6.2, "effective_density_of_valence_states_at_300_K_per_cm3": 3.9e+20, "valence_top_at": "zone-boundary point k = (0, 0.5, 0.5)", "distance_to_the_next_valence_band_of_its_spin_eV": 0.37}, "structure": {"cell": {"a": 4.888, "b": 5.025, "c": 5.281, "alpha": 63.41, "beta": 89.2, "gamma": 62.83}, "sites": [["Mn", "2i", 0.1437, 0.2141, 0.4435], ["Cr", "2i", 0.3473, 0.8063, 0.037], ["O", "2i", 0.0512, 0.0017, 0.2532], ["O", "2i", 0.2695, 0.282, 0.7515], ["O", "2i", 0.4193, 0.3362, 0.2302]], "relaxed_in": "r²SCAN+U (U = 1.7 eV on Mn and 1 eV on Cr)", "starting_structure": "a calculated one from the Open Quantum Materials Database"}, "ground_state": {"method": "r²SCAN+U", "program": "dft", "energy_above_hull_meV_per_atom": 41, "magnetic_order": "antiferromagnetic", "kind_of_order_is_decided_in_this_method": false}, "notes_on_the_results": {"notes": ["HSE06 puts the conduction bottom at zone-boundary point k = (0, 0.5, 0), so the electrons' masses may differ from these.", "The gap of these bands, 1.28 eV, is well under HSE06's, 2.72, but HSE06 can overstate the gaps of such compounds, so either may be the nearer.", "The remaining notes are on the crystal's structure and ground state.", "The crystal's relaxation began in space group R-3 with 10 atoms in the primitive cell, and didn't keep that symmetry.", "The magnetic order is undecided, since the states that were compared may fill their orbitals differently.", "Against the structure on which the magnetic orders were first compared, the lowest one's relaxation strains the crystal by up to 6.0% and shifts atoms by up to 0.13 Å."], "on_the_method": {"known_error": "We have no test on magnets or on bands as narrow as its electrons' and holes', whose masses depend strongly on the functional and the U, and whose real carriers often hop as small polarons."}}, "run_times": {"this_property": ["r²SCAN+U single point with band energies, 6 runs (10 atoms, 392 k-points, spin-polarised): from 19 s (bands at 1 k-point) to 37 s (bands at 320 k-points) on 16 vCPUs (AMD EPYC), summing to 3.1 min.", "BoltzTraP2, band interpolation and Boltzmann transport (10 atoms, 6 bands, 603 irreducible k-points): 22 s on 4 vCPUs (AMD EPYC).", "Together these used 51 vCPU-minutes."]}}